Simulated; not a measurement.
{"step": "MoH2Cp2* + H* → MoHCp2* + H2*", "abbreviations": {"Cp": "cyclopentadienyl, C5H5"}, "face": "Mo(110)", "about": "Part of a network of reactions for the thermal atomic layer deposition of Mo on itself. The slab was cut from the crystal at rev-vdW-DF2's lattice (a = 3.149 Å), and is 6.7 Å thick, with its lowest 50% of atoms held. In rev-vdW-DF2's tests of this slab with Cl, CO and an adatom, a finer k-mesh than the energies' moved an energy of adsorption by up to 0.03 eV (1.5%), a wider cell (where the site was the same) by 0.02 eV (0.8%), and more held layers by 0.02 eV (0.9%), where the percentages are of those energies' mean size. ", "method": "Plane-wave PAW DFT in our DFT code. rev-vdW-DF2 made the structures and vibrations, from starts that learned potentials proposed, and r²SCAN+rVV10, optB88-vdW and RPBE are single points on those structures. optB88-vdW is close kin to rev-vdW-DF2, so their agreement shows little, and RPBE has no dispersion, so it binds large fragments too weakly. A star marks what is adsorbed. Each fragment is alone in its cell on a clean face, where a film that grows is crowded and rough. Energies are electronic, with no zero-point energy unless they say so. The slab is Mo100, with its lowest 50 atoms held, in a cell of 1.75 nm² by 27.5 Å, with a dipole correction. Its k-mesh is 2×2 shifted for structures and 3×3 for energies, which are extrapolated from a Gaussian smearing of 0.2 eV. Each energy had a search for lower electronic states. rev-vdW-DF2's also tested for a magnet, and the other methods have spin only where it found one. Wavenumbers are with the slab held still, so by the reduced mass the stretch of a bond to one of its atoms is too low, by up to about half where that atom is much the lighter. Reactants and products are each at their lowest found, and apart, from runs that aren't among those timed here. For a metal complex that any cycle doses, a whole silane, H2, O2, O3 and N2O, that is only among the forms in which it lands from the gas. Atoms count as bonded within 1.22 times the sum of their covalent radii plus 0.1 Å, and hollows of different stacking aren't told apart.", "search": "The learned potential PET-MAD began 36 scans and 80 guesses with the bonds half made, and refined the lowest, which it also tried at 24 other places. Another learned potential climbed from 32 copies of the lowest tops. A second search began from a low pose of MoH2Cp2* that DFT had relaxed. DFT tried 3 of the lowest paths, and a lower one may exist. Moves between sites and conformers are taken to be faster than the step. One calculator jumped between all these structures, which is the likely cause of any warning on its trajectory's energy.", "known_errors": ["Against 15 barriers of small molecules on Ru, Rh, Ir and NiAl, derived from measurements (three are those of functionals that match molecular beams, one of them RPBE), the mean absolute error was 0.41 eV (46% of the mean size) in rev-vdW-DF2, 0.50 (55%) in r²SCAN+rVV10, 0.35 (39%) in optB88-vdW and 0.16 (18%) in RPBE. On average rev-vdW-DF2 put the 7 from the gas 0.56 eV (77%) too low, the 5 splittings on the surface 0.29 eV (31%) too low and the 3 recombinations 0.28 eV (22%) too high. In rev-vdW-DF2, 29 differences between them of over 0.2 eV (0.87 on average) were 58% off, and 86% had the right sign. So rev-vdW-DF2 missed our pass mark (0.2 eV and 25%, with differences under 50% off and 85% right in sign). RPBE met it. Trends between faces are barely tested. No measured case had a halogen, a precursor or a large ligand, or was on Mo or a silicide.", "In all 26 whole reactions that were checked against tabulated enthalpies (of metal halides, carbonyls and RuO₄), all four methods put the way from the gaseous precursor to the film too far uphill, by a mean 1.6 to 1.9 eV a molecule (47% to 57% of the mean size). Their spread doesn't show this error, and how it's shared among the steps is unknown.", "A random 162 steps were searched again on PET-MAD alone, about three times as hard and from another seed. In rev-vdW-DF2 its top was over 0.1 eV lower (about 14% of a typical barrier) in 24, and that much higher in 11. Only 10 of the lower ones were converged saddles that lead to the products, and those were at most 0.5 eV lower.", "As a test of the program alone, VASP made r²SCAN+rVV10 single points on the same structures for 1099 steps of smaller fragments without spin. Its barriers differed from our DFT code's by a mean 0.004 eV (0.6% of their mean size), and by at most 0.03."], "outcome": "On the lowest proposed path DFT couldn't converge this step's saddle, so the barrier is only an estimate, which may be too high or too low. The top is no stationary point: DFT relaxed it with its reacting coordinates held where PET-MAD's path was highest, and with springs on any other bond within the adsorbate that was about to part. Its distances from the slab were held too, as a first relaxation slid away from that point or was otherwise unsound. ", "reaction_energy_eV": {"rev-vdW-DF2": 0.81, "r²SCAN+rVV10": 0.91, "optB88-vdW": 0.8, "RPBE": 0.75, "range": "0.16 eV, 20% of their mean size (0.11 eV without RPBE)", "signs": "agree"}, "in_rev-vdW-DF2": {"apart": {"MoH2Cp2*": "Mo to 4 Mo; C to 2 Mo (×4); C to 1 Mo; H to 1 Mo (×2)", "H*": "H to 3 Mo", "MoHCp2*": "Mo to 4 Mo; C to 1 Mo (×2); C to 2 Mo (×4); H to 1 Mo", "H2*": "H to 1 Mo (×2)"}, "at_the_top": {"bonds_to_the_slab_Å": {"Mo1–Mo(s)": [2.54, 2.61, 3.05], "C2–Mo(s)": [2.32, 2.5], "C8–Mo(s)": [2.58], "C10–Mo(s)": [2.26], "H22–Mo(s)": [1.85, 2.02], "H23–Mo(s)": [1.98, 2.02], "H24–Mo(s)": [1.99, 2.06, 2.11]}, "own_bonds_Å": {"C2–C4": 1.43, "Mo1–C6": 2.57, "C4–C6": 1.45, "C6–C8": 1.48, "C2–C10": 1.46, "C8–C10": 1.45, "Mo1–C12": 2.31, "Mo1–C14": 2.3, "C12–C14": 1.43, "Mo1–C16": 2.37, "C14–C16": 1.44, "Mo1–C18": 2.4, "C16–C18": 1.42, "Mo1–C20": 2.37, "C12–C20": 1.43, "C18–C20": 1.42, "Mo1–H23": 1.88}, "bader_charge_e": -1.35, "bader_charges_e": {"Mo1": 0.72, "C2": -0.25, "C4": -0.13, "C6": -0.18, "C8": -0.15, "C10": -0.21, "C12": -0.15, "C14": -0.16, "C16": -0.13, "C18": -0.09, "C20": -0.15}, "work_function_eV": {"clean": 4.84, "with_it": 4.0}, "d_band_centre_of_the_bonded_atoms_when_clean_eV": -0.2, "largest_move_of_a_slab_atom_Å": 0.2, "wavenumbers_cm-1": "416i 341i 77i 54i 39 57 66 83 127 151 162 170 215 246 305 324 331 347 552 561 567 570 630 718 732 743 746 767 791 795 801 806 816 825 855 859 883 888 893 903 939 983 992 995 1003 1014 1022 1038 1050 1097 1141 1173 1237 1241 1270 1300 1330 1345 1349 1373 1398 1407 2723 2925 3017 3046 3070 3097 3123 3129 3141 3146", "structure_Å": "Mo1 0.00 0.00 2.11; C2 3.73 -2.75 2.08; H3 4.83 -2.91 2.19; C4 3.10 -1.52 2.46; H5 3.66 -0.60 2.66; C6 1.73 -1.74 2.86; H7 1.39 -1.28 3.80; C8 1.50 -3.17 2.60; H9 0.61 -3.72 2.90; C10 2.74 -3.81 2.23; H11 2.99 -4.87 2.43; C12 -0.77 1.68 3.49; H13 -0.51 2.73 3.35; C14 -0.05 0.73 4.29; H15 0.87 0.93 4.83; C16 -0.79 -0.50 4.28; H17 -0.53 -1.42 4.81; C18 -1.94 -0.31 3.48; H19 -2.70 -1.06 3.26; C20 -1.94 1.02 3.00; H21 -2.76 1.50 2.46; H22 3.15 0.91 1.19; H23 -0.94 -1.51 1.49; H24 2.04 1.37 1.25; Mo(s) -1.39 -0.28 0.01; Mo(s) 1.51 -0.24 -0.01; Mo(s) 0.56 2.25 0.13; Mo(s) 2.39 -2.90 0.20; Mo(s) 5.15 -2.89 0.02; Mo(s) 4.28 -0.22 -0.04; Mo(s) 3.27 2.33 0.02; Mo(s) -0.36 -2.81 0.06"}}, "notes": ["Whatever has over nine atoms other than H is in a wider cell than the rest. Each energy is taken against its own cell's clean slab."], "doubts": ["Some of these results are doubtful; see the notes after them."], "notes_on_the_results": {"doubts": ["MoH2Cp2* has a ring that lies on the slab, and holds its Mo by only one carbon, so it's well on the way to splitting.", "MoHCp2* has a ring that lies on the slab, and holds its Mo by only one carbon, so it's well on the way to splitting."]}, "run_times": ["a search for a fragment's poses with the learned potential PET-MAD (123 atoms): 732 s on 16 vCPUs (AMD EPYC).", "a search for a step's saddles with the learned potential PET-MAD, 2 runs (124 atoms): 4,093 to 6,317 s each on 16 vCPUs (AMD EPYC, Intel Xeon).", "rev-vdW-DF2 search for a saddle and its ends in our DFT code, with the learned potential PET-MAD choosing the steps, 4 runs (124 atoms): 3,211 to 19,322 s each on 16 vCPUs (AMD EPYC, Intel Xeon).", "rev-vdW-DF2 relaxation of a slab in our DFT code (100 atoms): 112 s on 16 vCPUs (AMD EPYC).", "rev-vdW-DF2 single point on a slab in our DFT code, with a search for lower electronic states, 2 runs (100 atoms): 46 to 698 s each on 16 vCPUs (AMD EPYC).", "r²SCAN+rVV10 single point on a slab in our DFT code, with a search for lower electronic states, 2 runs (100 to 124 atoms): 302 to 342 s each on 16 vCPUs (AMD EPYC).", "optB88-vdW single point on a slab in our DFT code, with a search for lower electronic states, 2 runs (100 to 124 atoms): 82 to 154 s each on 16 vCPUs (AMD EPYC).", "RPBE single point on a slab in our DFT code, with a search for lower electronic states, 2 runs (100 to 124 atoms): 78 to 91 s each on 16 vCPUs (AMD EPYC).", "searches for saddles and their ends with a learned potential, and not DFT (124 atoms): 28 s on one shared H100.", "rev-vdW-DF2 relaxation of a held top in our DFT code, with the learned potential PET-MAD choosing the steps, 2 runs (124 atoms): 510 to 578 s each on 16 vCPUs (AMD EPYC).", "a run of our DFT code that needed more memory (124 atoms): 402 s on 16 vCPUs (AMD EPYC).", "rev-vdW-DF2 single point on a slab in our DFT code, with a search for lower electronic states (124 atoms): 292 s on 32 vCPUs (AMD EPYC).", "rev-vdW-DF2 force constants of an adsorbate by finite differences in our DFT code, 4 runs (124 atoms): 1,216 to 2,277 s each on 16 vCPUs (AMD EPYC, Intel Xeon)."]}